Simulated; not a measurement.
{"formula": "C3H6S4", "space_group": "P2_1/c", "property": "electric field gradients and quadrupole couplings", "method": {"name": "r²SCAN+rVV10", "program": "dft", "known_error": "In our tests on 74 crystals, 83 quadrupole couplings of various elements lay typically 10% from the measured ones, and within 25% four times in five, though small ones can be far off."}, "notes": ["The gradients are for atoms at rest. Vzz is the tensor's principal value of largest size. A coupling is the size of eQVzz/h, for the isotope's tabulated quadrupole moment Q (Stone, IAEA, INDC(NDS)-0833, 2021). A site's number counts its element's sites in the structure's order.", "Our tests had no ²H. Where water or a CH₃, NH₃ or NH₄ group turns, a measured coupling is an average, and can be far smaller.", "The remaining notes are on the crystal's structure and ground state.", "In a crystal of molecules, the gap in r²SCAN+rVV10 was typically 35 to 45% narrower than by G₀W₀ in our tests."], "caution": "Some of these results are doubtful; see the notes after them.", "structure": {"cell": {"a": 10.93, "b": 5.143, "c": 13.611, "beta": 125.39}, "sites": [["C", "4e", 0.0697, 0.2112, 0.4099], ["C", "4e", 0.2841, 0.0199, 0.6416], ["C", "4e", 0.4167, 0.736, 0.0443], ["H", "4e", -0.0041, 0.1247, 0.8591], ["H", "4e", 0.0042, 0.033, 0.387], ["H", "4e", 0.2251, 0.6634, 0.1018], ["H", "4e", 0.3176, 0.0284, 0.7342], ["H", "4e", 0.4044, 0.5774, 0.5764], ["H", "4e", 0.514, 0.7428, 0.0407], ["S", "4e", 0.1602, 0.2055, 0.0656], ["S", "4e", 0.1889, 0.1694, 0.3569], ["S", "4e", 0.2437, 0.7125, 0.8892], ["S", "4e", 0.4536, 0.0231, 0.6457]], "relaxed_in": "r²SCAN+rVV10", "starting_structure": "a measured one from the Crystallography Open Database"}, "values": {"sites": {"C1": {"Vzz_1e21_V_per_m2": -2.62, "asymmetry": 0.98}, "C2": {"Vzz_1e21_V_per_m2": 2.54, "asymmetry": 1.0}, "C3": {"Vzz_1e21_V_per_m2": 2.78, "asymmetry": 0.85}, "H1": {"Vzz_1e21_V_per_m2": 2.64, "asymmetry": 0.04, "isotope": "2H", "quadrupole_coupling_size_MHz": 0.183, "highest_NQR_line_MHz": 0.139}, "H2": {"Vzz_1e21_V_per_m2": 2.64, "asymmetry": 0.03, "isotope": "2H", "quadrupole_coupling_size_MHz": 0.183, "highest_NQR_line_MHz": 0.138}, "H3": {"Vzz_1e21_V_per_m2": 2.67, "asymmetry": 0.04, "isotope": "2H", "quadrupole_coupling_size_MHz": 0.185, "highest_NQR_line_MHz": 0.14}, "H4": {"Vzz_1e21_V_per_m2": 2.75, "asymmetry": 0.04, "isotope": "2H", "quadrupole_coupling_size_MHz": 0.19, "highest_NQR_line_MHz": 0.144}, "H5": {"Vzz_1e21_V_per_m2": 2.61, "asymmetry": 0.04, "isotope": "2H", "quadrupole_coupling_size_MHz": 0.18, "highest_NQR_line_MHz": 0.137}, "H6": {"Vzz_1e21_V_per_m2": 2.65, "asymmetry": 0.03, "isotope": "2H", "quadrupole_coupling_size_MHz": 0.183, "highest_NQR_line_MHz": 0.139}, "S1": {"Vzz_1e21_V_per_m2": -25.7, "asymmetry": 0.61, "Vzz_axis": "at 88° to its shortest bond (to C)", "isotope": "33S", "quadrupole_coupling_size_MHz": 43.1, "highest_NQR_line_MHz": 22.9}, "S2": {"Vzz_1e21_V_per_m2": -26.0, "asymmetry": 0.69, "Vzz_axis": "at 88° to its shortest bond (to C)", "isotope": "33S", "quadrupole_coupling_size_MHz": 43.6, "highest_NQR_line_MHz": 23.5}, "S3": {"Vzz_1e21_V_per_m2": -27.0, "asymmetry": 0.7, "Vzz_axis": "at 89° to its shortest bond (to C)", "isotope": "33S", "quadrupole_coupling_size_MHz": 45.3, "highest_NQR_line_MHz": 24.4}, "S4": {"Vzz_1e21_V_per_m2": -25.8, "asymmetry": 0.68, "Vzz_axis": "at 88° to its shortest bond (to C)", "isotope": "33S", "quadrupole_coupling_size_MHz": 43.3, "highest_NQR_line_MHz": 23.3}}}, "ground_state": {"method": "r²SCAN+rVV10", "program": "dft", "energy_above_hull_meV_per_atom": 104, "magnetic_order": "none"}, "notes_on_the_results": {"notes": ["By Löwdin's projections, S2's p orbital along the axis of Vzz holds 1.85 electrons, and the two across it 1.15 each on average; S3's p orbital along the axis of Vzz holds 1.88 electrons, and the two across it 1.15 each on average; S4's p orbital along the axis of Vzz holds 1.85 electrons, and the two across it 1.14 each on average. These counts move charge from anions to cations, so they compare only between sites with like neighbours, and to about 0.03 electron. In our tests such counts followed large changes of a gradient, but not always those of about 10%.", "Where the asymmetry is near 1, Vzz's sign and axis say little.", "The remaining notes are on the crystal's structure and ground state.", "Its volume ends 6% smaller than in the measured structure from which it began. The calculation leaves out thermal and zero-point expansion."]}, "run_times": {"this_property": ["r²SCAN+rVV10 single point with electric field gradients (52 atoms, 72 k-points): 18 s on 16 vCPUs (Intel Xeon).", "r²SCAN+rVV10 single point (52 atoms, 72 k-points): 58 s on 16 vCPUs (Intel Xeon).", "Together these used 20 vCPU-minutes."]}}